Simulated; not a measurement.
{"kind": "the pinning of a ferroelectric domain wall by a point defect", "material": "AlN", "phase": "wurtzite (P6₃mc), whose non-polar parent has flat hexagonal layers. That phase is assumed, and needn't be the stable one, nor switch in practice", "condition": "a bulk crystal strained across its polar axis, by −2% in both directions, with c relaxed, as in a film", "wall": "180° wall on (10-10), the zigzag inversion boundary IDB*", "defect": "Sc in place of Al, neutral", "site": "at (0.333, 0.667, 0) of the non-polar parent's cell", "method": "Plane-wave PAW DFT at 0 K, with no applied field and no zero-point energy, in our DFT code, whose builds are named with the runs below. The main method is r²SCAN+rVV10, on whose forces the structures were relaxed. The periodic cell has 216 sites and two walls, and is 24 Å long. Its vectors are held at the clean cell's, midway through a step. The defect repeats every 9.1 Å along the wall, one to 92 Å², and every energy is for that area. One wall was put at 4 places, 2.6 Å apart. At each, the defect began on its own site, wherever the switching had carried that, and its diffusion wasn't searched. Deep in a domain the defect lies 7.0 Å or more from either wall. Each time DFT relaxed it, the learned potential PET-MAD then relaxed 11 shaken copies, and DFT tried the lowest other forms that it found, and those from the wall's other places, if any. A wall's stated distance leaves out any slide or lean of under a fifth of a step. At its lowest place, the host's moves and any empty site count from a clean cell whose wall lies only about there, which can shift them by 0.1 Å or more. A climbing elastic band joins each place to the next. It began on the clean wall's path, and on another too where PET-MAD found a lower one from other orders of the moving rows. The wall was held flat, so that all the rows of atoms in one plane reverse together, and PET-MAD proposed the band's steps. A wall that moves row by row meets lower barriers. The values in r²SCAN, PBEsol, LDA and HSE06 are single points on the main method's structures, stretched to each one's own lattice, which tend to agree better than separate relaxations would. Our DFT code's energies are on a shifted 2×2×1 k-mesh, at a cutoff of 540 eV (510 in HSE06). Its search for lower electronic states was on for each of those points, which were closed shells, without spin.", "numerical_checks": "For 55 cases in AlN, GaN and ZnO, a cell of 1.5 or 2 times the area, with longer columns, changed 54 bindings by 0.012 eV on average (7% of their mean size, and 0.15 eV at most, though some under 0.04 eV rose by half or more), and one by 0.22 eV, or 46% (GaN's N vacancy with a charge of +3, which took another form in the wider cell). But the barrier through the defect, less the clean wall's, fell in 46 of the 47 that have one, on average by about 100% of its mean size, and in nine enough to change its sign. For three defects in PbTiO₃, at 2.25 times the area, those two changes were 27% and 87%. For six at HfO₂'s Pbca wall, at twice the area, they were 7% and 104%, and for a charged vacancy the second changed sign. At another of HfO₂'s (010) walls three bindings fell by 8 to 38%, most for a charged vacancy that had held the wall partway through a step. So barriers, and such bindings, hold only for the cell that is named. Other walls of fluorites, and the niobates, hadn't been compared so. In 16 cases VASP's bindings on the same structures differed by 4% on average. Three times as many shaken copies changed none of 15 defects in AlN, HfO₂ and PbTiO₃ by over 1 meV, but shakes can miss a lower form altogether. Only fluorites can have had such starts, and the method says if they did. ", "series": ["The 180° wall on (10-10), the zigzag inversion boundary IDB*, in AlN, a bulk crystal strained across its polar axis, by −2% in both directions, with c relaxed, as in a film, with a defect at (0.333, 0.667, 0) of the non-polar parent's cell, in a supercell of 216 sites, changing the defect", "The 180° wall on (10-10), the zigzag inversion boundary IDB*, in AlN, with Sc in place of Al, neutral, at (0.333, 0.667, 0) of the non-polar parent's cell, changing the biaxial strain"], "lab_check": "No measured barrier or binding energy was found, nor any directly measured wall energy, so those are unchecked. The main method met five of six marks on walls' structure and gap, which were set beforehand. At GaN's (10-10) wall one domain's Ga layers lie 7.5 pm along c from the other's N layers, against a measured 8 ± 1 (7% less), and the wall expands by 4.7 pm, against 0 ± 4, which is the miss (1.7% of the planes' spacing; Labat et al., doi:10.1021/acsnano.5b03857). That plane is lower than (11-20), as is seen. The gap there is unchanged within 0.4%, where luminescence suggests a fall of 0.55% (arXiv:1607.04036). That met its mark only barely, so small changes of a gap shouldn't be trusted. In GaN with 31% Sc, the steps between facing columns are 2% larger for the metals, and 15% smaller for N, than those imaged in a film that its authors modelled at that share (arXiv:2312.08645).", "frame": "The wall lies in the xy plane, with the domain A above it and B below, and a step moves it upwards, so that B grows. From the non-polar parent, A's cations are shifted against its anions towards +x, and B's towards −x, and at a 90° wall both towards +z as well. A row is a line of atoms along x.", "meanings": "The binding energy is how far the lowest of the wall's places lies below the defect deep in the domain that it prefers. It's about zero or negative for a defect that repels the wall. The highest climb is the largest rise from any place to a later one as the wall passes, where steps beyond those calculated are taken to have the clean barrier.", "binding_energy_eV": {"r²SCAN+rVV10": 0.022, "r²SCAN": 0.022, "PBEsol": 0.016, "LDA": 0.017, "HSE06": 0.019}, "energy_deep_in_B_less_that_deep_in_A_eV": {"r²SCAN+rVV10": 0.0, "r²SCAN": 0.0, "PBEsol": 0.0, "LDA": 0.0, "HSE06": 0.0}, "clean_wall's_barrier_eV": {"r²SCAN+rVV10": 3.814, "r²SCAN": 3.798, "PBEsol": 3.561, "LDA": 3.702, "HSE06": 3.769}, "barrier_of_the_step_through_the_defect_upwards_and_downwards_eV": {"r²SCAN+rVV10": [3.931, 3.874], "r²SCAN": [3.919, 3.867], "PBEsol": [3.645, 3.588], "LDA": [3.784, 3.721], "HSE06": [3.885, 3.832]}, "highest_climb_to_pass_the_defect_upwards_and_downwards_eV": {"r²SCAN+rVV10": [3.959, 3.937], "r²SCAN": [3.952, 3.929], "PBEsol": [3.649, 3.632], "LDA": [3.787, 3.77], "HSE06": [3.903, 3.884]}, "agreement": "The methods agree on the sign of the defect's binding energy to the wall, and span 27% of the largest value. The methods agree on the sign of the barrier of the step through the defect, as the mean of its two directions, less the clean wall's, and span 46% of the largest value. The methods agree on the sign of the highest climb to pass the defect, in the harder direction, less the clean wall's barrier, and span 45% of the largest value.", "as_the_wall_passes": {"states": ["defect deep in A", "wall 3.5 Å below the defect", "top of band 1", "wall 0.9 Å below the defect", "top of band 2", "wall 1.8 Å above the defect", "top of band 3", "wall 4.4 Å above the defect", "defect deep in B"], "energies_eV": {"r²SCAN+rVV10": [0.0, -0.022, 3.828, 0.006, 3.937, 0.063, 3.836, 0.005, 0.0], "r²SCAN": [0.0, -0.022, 3.812, 0.01, 3.929, 0.062, 3.819, 0.005, 0.0], "PBEsol": [0.0, -0.016, 3.555, -0.012, 3.632, 0.044, 3.584, 0.004, 0.0], "LDA": [0.0, -0.017, 3.697, -0.014, 3.77, 0.048, 3.725, 0.005, 0.0], "HSE06": [0.0, -0.019, 3.768, -0.001, 3.884, 0.052, 3.791, 0.005, 0.0]}}, "in_r²SCAN+rVV10": {"clean_wall_energy_mJ_per_m2": 281, "single_domain": {"lattice_Å": {"a": 3.042, "c": 5.026}, "tensile_stress_GPa": {"a": -10.6, "c": 0.0}, "change_of_polarisation_as_the_wall_passes_by_Berry_phases_µC_per_cm2": 289.3}, "deep_in_A": {"Sc in place of Al": {"distances_to_the_nearest_counter_ions_Å": [2.01, 2.01, 2.02, 2.06, 3.08], "Bader_charge": 1.86}, "furthest_move_of_a_host_atom": "N, by 0.17 Å"}, "deep_in_B": {"Sc in place of Al": {"distances_to_the_nearest_counter_ions_Å": [2.01, 2.01, 2.02, 2.06, 3.08], "Bader_charge": 1.86}, "furthest_move_of_a_host_atom": "N, by 0.17 Å"}, "at_the_lowest_of_the_wall's_places": {"Sc in place of Al": {"distances_to_the_nearest_counter_ions_Å": [2.01, 2.01, 2.03, 2.05, 3.08], "Bader_charge": 1.86}, "furthest_move_of_a_host_atom": "N, by 0.18 Å"}}, "from_the_last_filled_level_to_the_first_empty_one_on_the_k-mesh_deep_in_A_deep_in_B_and_at_the_lowest_place_eV": {"r²SCAN+rVV10": [5.5, 5.5, 5.46], "HSE06": [6.35, 6.35, 6.3], "with_the_walls_and_no_defect": {"r²SCAN+rVV10": 5.82, "HSE06": 6.58}}, "structure_in_r²SCAN+rVV10": {"about": "The atoms within 3.9 Å of the defect at the lowest of the wall's places, in Å from it.", "atoms": ["Sc 0.000 0.000 0.000", "N -0.655 1.635 0.966", "N -0.655 -1.635 0.966", "N -0.672 0.001 -1.914", "N 2.055 0.001 0.010", "Al 0.004 -1.535 -2.639", "Al 0.005 1.536 -2.639", "Al 0.024 -3.064 0.024", "Al 0.024 3.064 0.024", "N -3.080 0.000 0.008", "Al -2.520 0.001 -1.791", "Al -2.522 -1.545 0.907", "Al -2.522 1.545 0.907", "Al 0.019 -1.544 2.683", "Al 0.020 1.545 2.682", "Al 2.573 0.001 -1.772", "Al 2.572 -1.532 0.898", "Al 2.572 1.533 0.898", "N -0.607 -3.037 -1.744", "N -0.607 3.038 -1.744", "N 1.919 -1.517 -2.600", "N 1.919 1.519 -2.600", "N -0.596 0.000 3.532", "N 1.915 -3.038 0.013", "N 1.915 3.039 0.013", "N 1.914 -1.523 2.648", "N 1.914 1.524 2.648"]}, "run_times": ["r²SCAN+rVV10 relaxation of the unit cell in our DFT code, with starts or steps proposed by the learned potential PET-MAD, and its Berry phases, 2 runs (4 atoms): 26 to 32 s each on 8 vCPUs (AMD EPYC).", "r²SCAN+rVV10 relaxations and elastic bands of a clean wall in our DFT code, with starts or steps proposed by the learned potential PET-MAD (36 atoms): 352 s on 8 vCPUs (AMD EPYC).", "r²SCAN+rVV10 single points in our DFT code, with a search for lower electronic states (36 atoms): 25 s on 8 vCPUs (AMD EPYC).", "r²SCAN+rVV10 relaxations and elastic bands of the clean wall in the defect's cell, in our DFT code, with starts or steps proposed by the learned potential PET-MAD (216 atoms): 1,679 s on 16 vCPUs (AMD EPYC).", "r²SCAN+rVV10 relaxations of the defect with the wall at one place, in our DFT code, with starts or steps proposed by the learned potential PET-MAD, 6 runs (216 atoms): 123 to 224 s each on 16 vCPUs (AMD EPYC, Intel Xeon).", "r²SCAN+rVV10 relaxations in our DFT code, where the defect's forms at the wall's places differed, from each other's: 6 s on 16 vCPUs (AMD EPYC).", "r²SCAN+rVV10 elastic bands of one step of the wall, in our DFT code, with starts or steps proposed by the learned potential PET-MAD, 3 runs (216 atoms): 1,079 to 1,313 s each on 16 vCPUs (AMD EPYC).", "r²SCAN+rVV10 single points in our DFT code, with a search for lower electronic states, 2 runs (216 atoms): 135 to 875 s each on 16 vCPUs (AMD EPYC, Intel Xeon).", "r²SCAN relaxation of the unit cell in our DFT code, with starts or steps proposed by the learned potential PET-MAD, and its Berry phases, 2 runs (4 atoms): 22 to 27 s each on 8 vCPUs (AMD EPYC).", "r²SCAN single points in our DFT code, with a search for lower electronic states, 2 runs (216 atoms): 126 to 886 s each on 16 vCPUs (AMD EPYC, Intel Xeon).", "PBEsol relaxation of the unit cell in our DFT code, with starts or steps proposed by the learned potential PET-MAD, and its Berry phases, 2 runs (4 atoms): 20 to 27 s each on 8 vCPUs (AMD EPYC).", "PBEsol single points in our DFT code, with a search for lower electronic states, 2 runs (216 atoms): 75 to 257 s each on 16 vCPUs (AMD EPYC, Intel Xeon).", "LDA relaxation of the unit cell in our DFT code, with starts or steps proposed by the learned potential PET-MAD, and its Berry phases, 2 runs (4 atoms): 17 to 25 s each on 8 vCPUs (AMD EPYC).", "LDA single points in our DFT code, with a search for lower electronic states, 2 runs (216 atoms): 83 to 116 s each on 16 vCPUs (AMD EPYC).", "HSE06 relaxation of the unit cell in our DFT code, with starts or steps proposed by the learned potential PET-MAD, 2 runs (4 atoms): 19 to 24 s each on 8 vCPUs (AMD EPYC).", "HSE06 single points in our DFT code, with a search for lower electronic states (216 atoms): 1,929 s on 16 vCPUs (AMD EPYC).", "HSE06 single points in our DFT code, with a search for lower electronic states (216 atoms): 104 s on one H100."]}